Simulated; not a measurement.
{"formula": "CeNiIn4", "space_group": "Cmcm", "property": "altermagnetism and spin splitting", "method": {"name": "r²SCAN", "program": "dft", "known_error": "Its classing of a given order agreed with a second analysis for all 137 antiferromagnets in our tests, so it is as sure as the calculated order and structure."}, "notes": ["These values belong to the calculated collinear order, which may well not be the real one, and another order would have others.", "The remaining notes are on the crystal's structure and ground state.", "r²SCAN leaves the 4f electron of trivalent Ce at the Fermi level, which can make an insulator a metal. A partly filled 4f shell has several states in r²SCAN, and a calculation can end in one that is up to 0.1 eV per atom above the lowest.", "r²SCAN can give a metal moments that are too large, or that the real one lacks, and can choose the wrong order."], "caution": "The crystal's structure or ground state is in some doubt; see the notes after the results.", "values": {"is_altermagnet": false, "largest_spin_moment_within_a_sphere_μB": 1.04}, "structure": {"cell": {"a": 4.469, "b": 16.917, "c": 7.18}, "sites": [["Ce", "4c", 0, 0.3842, 0.25], ["Ni", "4c", 0, 0.7253, 0.25], ["In", "4a", 0, 0, 0], ["In", "4c", 0, 0.5761, 0.25], ["In", "8f", 0, 0.1894, 0.0473]], "relaxed_in": "r²SCAN", "starting_structure": "a calculated one from the Materials Project"}, "ground_state": {"method": "r²SCAN", "program": "dft", "energy_above_hull_meV_per_atom": 0, "magnetic_order": "antiferromagnetic", "kind_of_order_is_decided_in_this_method": false}, "notes_on_the_results": {"notes": ["In the calculated order, spins are parallel out to 4.47 Å, and opposed in all of the Ce–Ce pairs at 5.32 Å and in none at 6.20 Å. The real crystal's pattern can be another.", "It isn't an altermagnet, since a translation takes one spin's atoms to the other's, which makes the two spins' bands the same at every k-point. None of the orders that were searched is one.", "The remaining notes are on the crystal's structure and ground state.", "The magnetic order is undecided, since the lowest states are too close to rank with confidence."]}}